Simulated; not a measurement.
{"formula": "MnNiGa", "space_group": "P6_3/mmc", "property": "optical response and colour of a metal", "method": {"name": "r²SCAN", "program": "dft", "known_error": "In our tests on 21 metals, its reflectance near 633 nm missed the measured one by 4 percentage points in the median, but by 19 to 28 in copper, TiN and AuAl₂, and in an earlier test by 38 in VN."}, "notes": ["The spectrum is that of independent particles, without local fields or spin–orbit coupling. The free electrons' damping isn't calculated, but taken as 0.1 eV. The transitions between bands are smeared by 0.1 eV, and their lifetimes, which would smooth peaks and dips, are left out.", "A reflectance is a flat surface's at normal incidence, and the colour is that of its mirror reflection in daylight. They and ε are means over polarisations. The film is free-standing and has that mean ε, and the sunlight is AM1.5G. The sphere is far smaller than the wavelength, and a value for a range is a mean over photon energy.", "These are the figures of the magnetic order that is given, and can change much with that order. The plasma energy and colour can be far off if the moments are false.", "The lowest plasmon is taken as the first energy at which ε₁ rises through zero with an ε₂ under 2, or under 5 if that zero is sharp. The strongest peak of energy loss can lie far higher. Over 8 eV ε₁ often grazes zero, so the plasmon can be many eV wide, and another zero could have counted. Its energy hasn't been tested against measurement.", "The remaining notes are on the crystal's structure and ground state.", "r²SCAN can give a metal moments that are too large, or that the real one lacks, and can choose the wrong order.", "r²SCAN's large moments on Mn made several metals' volumes over 5% too large in our tests."], "values": {"unscreened_plasma_energy_of_free_electrons_eV": 6.08, "least_unscreened_plasma_energy_over_polarisations_eV": 5.95, "polarisation_of_plasmon_and_onset": "none, as they are those of the mean ε", "lowest_plasmon_eV": 15.05, "interband_onset_eV": null, "reflectance_percent": {"450 nm": 48, "550 nm": 53, "633 nm": 52, "650 nm": 52}, "permittivity_at_633_nm": {"ε1": -0.87, "ε2": 18}, "interband_ε2": {"0.5 eV": 26, "0.75 eV": 9.7, "1 eV": 11, "1.25 eV": 12, "1.5 eV": 17, "2 eV": 17, "3 eV": 10, "5 eV": 8.6}, "plasmonic_quality_−ε1/ε2_at_633_nm": 0.05, "colour_CIELAB": {"L*": 77, "a*": -1, "b*": 5, "C*": 5}, "sunlight_absorbed_by_an_opaque_piece_percent": 41, "daylight_through_a_10_nm_film_percent": 28, "width_of_hyperbolic_range_eV": 0.0, "absorption_of_a_small_sphere_in_water_um2_per_um3": {"400 to 700 nm": 19, "700 to 1350 nm": 7.7}, "mean_interband_ε2_from_800_to_2500_nm": 13}, "structure": {"cell": {"a": 4.106, "c": 5.329}, "sites": [["Mn", "2a", 0, 0, 0], ["Ni", "2c", "1/3", "2/3", 0.25], ["Ga", "2d", "1/3", "2/3", 0.75]], "relaxed_in": "r²SCAN", "starting_structure": "a calculated one from the Materials Project"}, "ground_state": {"method": "r²SCAN", "program": "dft", "energy_above_hull_meV_per_atom": 0, "magnetic_order": "ferromagnetic"}, "notes_on_the_results": {"notes": ["The free electrons' plasma energy is 6.08 eV (5.9 across c and 6.3 along c). The mean ε₁ first rises through zero at 3.11 eV, but with an ε₂ of 9.6 that is too damped to count as a plasmon. The lowest zero that is sharp, or has little loss, is the plasmon at 15.05 eV.", "Up to 8 eV, the mean ε₂ of the transitions between bands has a local peak of 18 at 1.7 eV. It is already over 1 at 0.3 eV, the lowest energy that is looked at, so no onset is given. A clear window, in which it stays under 1 just above the plasmon, is looked for only where the plasmon lies under 5 eV.", "At 633 nm, depending on the polarisation, it reflects 51% across c and 56% along c, a contrast of 5 points.", "The absorption of a small sphere of it in water has no strong, clear peak between 0.5 and 5 eV, but rises to 58 μm² per μm³ by 5 eV. The sphere's plasmon needs ε₁ near −3.5 and a small ε₂.", "From 4.19 eV to 4.67 eV, ε₁ is negative for one polarisation and positive for another, and that is the widest of several such stretches. But to count as hyperbolic it has to be larger in size than ε₂ in both, and no such range is 0.05 eV wide. Within that stretch it comes nearest at 4.36 eV, where ε is 1.4 + 10i across c and −1.6 + 11i along c."]}, "run_times": {"this_property": ["r²SCAN single point with independent-particle optics (6 atoms, 1,296 k-points, 46 empty bands, k·p interpolation between the k-points, spin-polarised): 52 min on 4 vCPUs (Intel Xeon 6975P-C)."]}}